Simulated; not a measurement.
{"formula": "Zr3Ir2PdAl3", "space_group": "P-62m", "property": "optical response and colour of a metal", "method": {"name": "r²SCAN", "program": "dft", "known_error": "In our tests on 21 metals, its reflectance near 633 nm missed the measured one by 4 percentage points in the median, but by 19 to 28 in copper, TiN and AuAl₂, and in an earlier test by 38 in VN."}, "notes": ["The spectrum is that of independent particles, without local fields or spin–orbit coupling. The free electrons' damping isn't calculated, but taken as 0.1 eV. The transitions between bands are smeared by 0.1 eV, and their lifetimes, which would smooth peaks and dips, are left out.", "A reflectance is a flat surface's at normal incidence, and the colour is that of its mirror reflection in daylight. They and ε are means over polarisations. The film is free-standing and has that mean ε, and the sunlight is AM1.5G. The sphere is far smaller than the wavelength, and a value for a range is a mean over photon energy.", "The lowest plasmon is taken as the first energy at which ε₁ rises through zero with an ε₂ under 2, or under 5 if that zero is sharp. The strongest peak of energy loss can lie far higher. Over 8 eV ε₁ often grazes zero, so the plasmon can be many eV wide, and another zero could have counted. Its energy hasn't been tested against measurement."], "structure": {"cell": {"a": 7.218, "c": 3.472}, "sites": [["Zr", "3f", 0.4076, 0, 0], ["Ir", "2d", "1/3", "2/3", 0.5], ["Pd", "1a", 0, 0, 0], ["Al", "3g", 0.7398, 0, 0.5]], "relaxed_in": "r²SCAN", "starting_structure": "a calculated one from the Open Quantum Materials Database"}, "values": {"unscreened_plasma_energy_of_free_electrons_eV": 3.68, "least_unscreened_plasma_energy_over_polarisations_eV": 1.8, "polarisation_of_plasmon_and_onset": "along c", "lowest_plasmon_eV": 16.89, "interband_onset_eV": null, "reflectance_percent": {"450 nm": 51, "550 nm": 57, "633 nm": 56, "650 nm": 56}, "permittivity_at_633_nm": {"ε1": 4.2, "ε2": 27}, "interband_ε2": {"0.5 eV": 46, "0.75 eV": 21, "1 eV": 24, "1.25 eV": 29, "1.5 eV": 29, "2 eV": 26, "3 eV": 14, "5 eV": 11}, "colour_CIELAB": {"L*": 80, "a*": -4, "b*": 4, "C*": 6}, "sunlight_absorbed_by_an_opaque_piece_percent": 43, "daylight_through_a_10_nm_film_percent": 17, "width_of_hyperbolic_range_eV": 0.0, "absorption_of_a_small_sphere_in_water_um2_per_um3": {"400 to 700 nm": 13, "700 to 1350 nm": 4.3}, "mean_interband_ε2_from_800_to_2500_nm": 28}, "ground_state": {"method": "r²SCAN", "program": "dft", "energy_above_hull_meV_per_atom": 10, "magnetic_order": "none"}, "notes_on_the_results": {"notes": ["The free electrons' plasma energy is 3.68 eV (1.8 across c and 5.8 along c). The plasmon is given for light polarised along c, where the crystal conducts best. That polarisation's ε₁ first rises through zero at 1.30 eV, but with an ε₂ of 15 that is too damped to count as a plasmon. The lowest zero that is sharp, or has little loss, is the plasmon at 16.89 eV.", "Up to 8 eV, the mean ε₂ of the transitions between bands has a local peak of 29 at 1.4 eV. For light polarised along c, the ε₂ of the transitions between bands is already over 1 at 0.3 eV, the lowest energy that is looked at, so no onset is given. A clear window, in which it stays under 1 just above the plasmon, is looked for only where the plasmon lies under 5 eV.", "At 633 nm, depending on the polarisation, it reflects 58% across c and 54% along c, a contrast of 4 points.", "The absorption of a small sphere of it in water has no strong, clear peak between 0.5 and 5 eV, but rises to 49 μm² per μm³ by 5 eV. The sphere's plasmon needs ε₁ near −3.5 and a small ε₂.", "From 0.3 eV, the lowest energy that is looked at, to 1.29 eV, ε₁ is negative for one polarisation and positive for another, and that is the widest of several such stretches. But to count as hyperbolic it has to be larger in size than ε₂ in both, and no such range is 0.05 eV wide. Within that stretch it comes nearest at 0.88 eV, where ε is 25 + 26i across c and −22 + 16i along c."]}, "run_times": {"this_property": ["r²SCAN single point with independent-particle optics (9 atoms, 468 k-points, 128 bands, k·p interpolation between the k-points): 87 s on 4 vCPUs (AMD EPYC)."]}}